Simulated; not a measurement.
{"formula": "Sr2Pt4In3", "space_group": "Cmce", "property": "Bader charges", "method": {"name": "r²SCAN, with Bader's analysis of the density", "program": "our DFT code", "known_error": "In our tests on over 100 crystals, our DFT code's and VASP's mean charges of an element differed by 0.01 e in the median, and by about 0.3 e at most, in perchlorates, where our DFT code's match a calculation with all the electrons."}, "notes": ["Sites are numbered by element in the order of the structure's list, and are given only where an element's atoms differ by 0.05 e or more.", "A Bader charge is not an oxidation state: in a salt it's usually smaller, and in an alloy it also counts how the atoms share the space.", "Our own script averages the atoms' charges, and gives any maximum of the density on a bond between two like atoms of a non-metal or metalloid to those atoms.", "Electrons between the atoms, as in an electride, count as an atom's unless the density has a maximum there.", "The values leave out spin–orbit coupling."], "values": {"mean_charges_e": {"Sr": 1.39, "Pt": -1.1, "In": 0.55}, "charges_of_unlike_sites_e": {"Pt1": -1.01, "Pt2": -1.2}, "mean_basin_volumes_Å3": {"Sr": 17.9, "Pt": 25.6, "In": 18.7}}, "structure": {"cell": {"a": 6.081, "b": 16.688, "c": 7.661}, "sites": [["Sr", "8f", 0, 0.1004, 0.4102], ["Pt", "8e", 0.25, 0.4292, 0.25], ["Pt", "8f", 0, 0.1721, 0.019], ["In", "4a", 0, 0, 0], ["In", "8e", 0.25, 0.2639, 0.25]], "relaxed_in": "r²SCAN", "starting_structure": "a calculated one from the Alexandria database"}, "ground_state": {"method": "r²SCAN", "program": "our DFT code", "energy_above_hull_meV_per_atom": 30, "magnetic_order": "none"}, "run_times": {"this_property": ["Our DFT code, r²SCAN single point with Bader charges (18 atoms, 216 k-points): 29 s on 16 vCPUs (Intel Xeon)."]}}